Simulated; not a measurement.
{"formula": "Pb3ZrTi2O9", "space_group": "Cm", "property": "band gap", "method": {"name": "HSE06, without phonons or spin–orbit coupling, but for the values that name the coupling", "program": "dft", "known_error": "In our tests on 25 oxides of early transition metals to which it gave 2 to 4 eV, HSE06 missed the measured gap, mostly an edge of absorption, by 0.4 eV on average, and was usually too wide."}, "notes": ["The change that spin–orbit coupling makes to the gap is from HSE06 made self-consistent with it.", "Coordinates of k are in the reciprocal axes of the conventional cell."], "values": {"band_gap_eV": 3.38, "gap_type": "indirect", "valence_top_at": "zone-boundary point k = (0.5, 0.5, 0.5)", "conduction_bottom_at": "Γ", "least_direct_gap_eV": 4.0, "least_direct_gap_at": "zone-boundary point k = (0.5, 0.5, 0.5)", "band_gap_with_spin_orbit_eV": 3.29, "least_direct_gap_with_spin_orbit_eV": 3.71}, "structure": {"cell": {"a": 10.277, "b": 5.603, "c": 7.035, "beta": 85.87}, "sites": [["Pb", "2a", 0, 0, 0], ["Pb", "2a", 0.3346, 0, 0.3257], ["Pb", "2a", 0.6577, 0, 0.6918], ["Zr", "2a", 0.976, 0, 0.4957], ["Ti", "2a", 0.3055, 0, 0.8242], ["Ti", "2a", 0.6511, 0, 0.1651], ["O", "2a", 0.1192, 0, 0.6615], ["O", "2a", 0.4409, 0, -0.0332], ["O", "2a", 0.7878, 0, 0.3039], ["O", "4b", 0.0345, 0.2623, 0.297], ["O", "4b", 0.1962, 0.2527, -0.0254], ["O", "4b", 0.358, 0.2449, 0.6414]], "relaxed_in": "r²SCAN", "starting_structure": "a calculated one from the Materials Project"}, "ground_state": {"method": "r²SCAN", "program": "dft", "energy_above_hull_meV_per_atom": 20, "band_gap_eV": 2.48, "band_gap_with_spin_orbit_eV": 2.45, "magnetic_order": "none"}, "run_times": {"this_property": ["HSE06 single point with band energies, 2 runs (15 atoms): 17 s (18 k-points, bands at 2 k-points) and 35 s (48 k-points, bands at 5 k-points) on 16 vCPUs (AMD EPYC).", "HSE06+SOC single point with band energies (15 atoms, 18 k-points, bands at 2 k-points): 99 s on 16 vCPUs (AMD EPYC).", "Together these used 40 vCPU-minutes."]}}